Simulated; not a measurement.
{"formula": "SrZrF6", "space_group": "R-3m", "property": "orbital make-up of the electronic states", "method": {"name": "r²SCAN, with Löwdin's projections of the states", "program": "our DFT code", "known_error": "In our tests on 61 crystals, our DFT code and VASP agreed within 0.05 eV on a centre and 1 point on a share nine times in ten, but another choice of orbitals often changes a share by 10 to 60% of itself, and typically moves a centre by 0.1 eV, or by 0.3 for an early metal's d and 0.7 for a metal's p."}, "notes": ["Our DFT code projects the states on free atoms' orbitals, made orthogonal by Löwdin's method, and our own script averages over energy, so counts and shares are approximate.", "A shell's centre is the mean energy of the middle 80% of its filled states, over all its element's atoms, and its marks are the means around their 10% and 90% points. Its count includes its share of the bonds, so a formally empty shell has one too.", "What a shell has below the lowest energy that is counted, as in the 2s bands of N, O and F, is left out, so its count can be short.", "Energies are from the valence-band top, and states are counted down to −12 eV. A shell may have gaps between its marks, so its centre is a mean and needn't be a level. Weight in a distant band can pull a mark far out, and the centre too.", "The shares of the highest filled and the lowest empty state are means over any states that are degenerate with them. Those within 0.3 eV can differ, since a flatter band nearby can outweigh that state.", "The rest of the states lies in shells that aren't named, such as most elements' outer s, or in no orbital, as between the atoms. Most metals' empty p shells aren't projected on, so their neighbours' counts and shares take in part of that weight.", "The empty d shell of Sr is projected on for the shares, and not for the counts.", "The d shell of Sr is wide enough to take in part of the neighbours' states, so its weight in the filled states can be too high.", "The remaining notes are on the crystal's structure and ground state.", "The gap of a halide in r²SCAN is typically 25 to 35% too narrow, by our tests."], "caution": "The crystal's structure or ground state is in some doubt; see the notes after the results.", "values": {"filled_shells": {"Zr 4d": {"electrons_per_atom": 1.5, "centre_eV": -2.75, "lower_mark_eV": -3.3, "upper_mark_eV": -1.6}, "F 2p": {"electrons_per_atom": 5.6, "centre_eV": -1.64, "lower_mark_eV": -3.0, "upper_mark_eV": -0.6}}, "shares_within_0.3_eV_of_the_valence_band_top_percent": {"F 2p": 99}, "shares_within_0.3_eV_of_the_conduction_band_bottom_percent": {"Zr 4d": 82, "F 2p": 14, "Sr 4d": 1, "the rest": 3}, "shares_of_the_highest_filled_state_percent": {"F 2p": 100}, "shares_of_the_lowest_empty_state_percent": {"Zr 4d": 75, "F 2p": 11, "Sr 4d": 1, "the rest": 13}}, "structure": {"cell": {"a": 7.281, "c": 7.406}, "sites": [["Sr", "3a", 0, 0, 0], ["Zr", "3b", 0, 0, 0.5], ["F", "18h", 0.1244, 0.8756, 0.6695]], "relaxed_in": "r²SCAN", "starting_structure": "a guess, made by putting other elements into a known structure and scaling its cell"}, "ground_state": {"method": "r²SCAN", "program": "our DFT code", "energy_above_hull_meV_per_atom": 93, "magnetic_order": "none"}, "notes_on_the_results": {"notes": ["The remaining notes are on the crystal's structure and ground state.", "The crystal lies 93 meV per atom above another structure of this formula, one from the Materials Project in space group Cmme."]}, "run_times": {"this_property": ["Our DFT code, r²SCAN single point with density of states, 2 runs (8 atoms, 5×5×5 k-mesh, 12×12×12 k-mesh for the density of states): 6 s each on 16 vCPUs (AMD EPYC).", "Of these, the runs added for the analysis of the shells (methods run: r²SCAN) used 96 vCPU-seconds.", "Of these, the runs added for the analysis of the band edges (methods run: r²SCAN) used 96 vCPU-seconds.", "A calculation may also rest on runs that weren't added for it."]}}